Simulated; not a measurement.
{"formula": "MgZrIrIn", "space_group": "F-43m", "property": "piezoelectric response", "method": {"name": "r²SCAN, from the Berry phases and stresses of strained cells, the Born charges and the vibrations at Γ, at 0 K", "program": "dft", "known_error": "In our tests of r²SCAN on three crystals like wurtzite, d₃₃ was 2 to 20% from the measured one, and a soft crystal's coefficients, or those whose electrons' and atoms' parts largely cancel, can be much further off."}, "notes": ["The coefficients are the independent ones of one domain, in Voigt's notation, with x along a and y in the plane of a and b. e is for a held strain, and d for a free crystal. Both change sign in the inverted crystal.", "The values leave out spin–orbit coupling.", "The remaining notes are on the crystal's structure and ground state.", "In an intermetallic compound, boride, carbide or silicide of a transition metal, the gap in r²SCAN can be too wide as well as too narrow."], "values": {"largest_longitudinal_e_C_per_m2": 0.81, "largest_longitudinal_d_pC_per_N": 4.2, "largest_shear_d_pC_per_N": 7.3, "size_of_hydrostatic_d_pC_per_N": 0.0, "largest_longitudinal_g_mV_m_per_N": 13.2, "largest_thickness_coupling_k2_percent": 0.8, "largest_shear_thickness_coupling_k2_percent": 1.6, "largest_clamped_film_e31f_C_per_m2": 0.7, "largest_harvesting_figure_GPa": 1.6, "e_C_per_m2": {"e14": -0.7}, "d_pC_per_N": {"d14": -7.3}, "elastic_constants_GPa": {"C11": 171, "C12": 125, "C44": 96.4}}, "structure": {"cell": {"a": 6.596}, "sites": [["Mg", "4a", 0, 0, 0], ["Zr", "4c", 0.25, 0.25, 0.25], ["Ir", "4b", 0.5, 0.5, 0.5], ["In", "4d", 0.75, 0.75, 0.75]], "relaxed_in": "r²SCAN", "starting_structure": "a calculated one from the Open Quantum Materials Database"}, "ground_state": {"method": "r²SCAN", "program": "dft", "energy_above_hull_meV_per_atom": 28, "magnetic_order": "none"}, "notes_on_the_results": {"notes": ["The longitudinal e is largest in size along [111], at −0.81 C/m². Of that, −0.07 comes from the electrons with the atoms held, and −0.74 from the atoms' shifts, to which the vibration at 128 cm⁻¹ (53% Ir, 28% In and 11% Mg, by kinetic energy) gives −0.73.", "A plate's most nearly longitudinal thickness vibration has a coupling k² of up to 0.8%, with the plate's normal along [111]. Along it, the static permittivity with the cell held is 35.5, and the stiffness against stretching is 269 GPa. A shear thickness vibration's k² is up to 1.6%, with the normal along [110]. Its motion is along (x, y, z) = (0.00, 0.00, 1.00), with an e of 0.70 C/m² in size and a stiffness at zero field of 96.4 GPa. The static permittivity along that normal is 35.5.", "In a film that its substrate holds in the plane, the transverse coefficient e₃₁,f, which is the charge on its faces for a stretch in the plane, is up to 0.70 C/m² in size, with the film's normal along [001]. With that normal, e₃₁,f is −0.70 C/m² for a stretch along (x, y, z) = (0.71, 0.71, 0.00), against +0.70 for one across that. Of the −0.70, −0.06 comes from the electrons with the atoms held, and −0.64 from the atoms' shifts, to which the vibration at 128 cm⁻¹ (53% Ir, 28% In and 11% Mg, by kinetic energy) gives −0.63. The harvesting figure e₃₁,f²/ε is up to 1.6 GPa, with the normal along [001], where the film's relative permittivity is 35.5.", "In size, the largest longitudinal d is 4.2 pC/N, along [111]. The largest voltage coefficient g of a plate with electrodes on its faces, which is d over the free crystal's permittivity, both along its normal, is 13.2 mV m/N, along [111]. The largest shear coefficient of any cut is 7.3 pC/N in size, with the field along [001], and the shear in the plane normal to the field. The crystal isn't polar, so an equal pressure on all sides gives no polarisation."]}, "run_times": {"this_property": ["r²SCAN DFPT Γ-point phonons, permittivity and Born charges with their ground state (4 atoms, 6×6×6 k-mesh, further k-points of its own for the field's response): 15 s on 4 vCPUs (AMD EPYC).", "r²SCAN single point with Berry-phase polarisation, 3 runs (4 atoms, 7×7×7 k-mesh): 5 to 10 s each on 4 vCPUs, summing to 22 s.", "Together these used 2.5 vCPU-minutes."]}}